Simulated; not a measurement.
{"formula": "C8H10CuNS", "space_group": "R3", "property": "effective masses", "method": {"name": "r²SCAN+rVV10 without spin–orbit coupling or phonons, as the bare bands' conductivity masses, averaged over each edge's carriers at 300 K", "program": "The DFT code and BoltzTraP2 26.3.1"}, "notes": ["A carrier's mass is the harmonic mean over directions.", "The distance to the next band is the least at one k-point, among the states within 0.1 eV of the edge.", "Values are capped at 50 mₑ. A heavier mass is only rough, and the interpolation's noise can make it far too light.", "Coordinates of k are in the reciprocal axes of the conventional cell.", "The remaining notes are on the crystal's structure and ground state.", "r²SCAN+rVV10 puts Cu's and Ag's filled d levels too high, so such a compound's gap is typically 0.6 to 1.1 eV too narrow, and can close."], "caution": "Some of these results are doubtful; see the notes after them.", "values": {"electron_mass_mₑ": 2.4, "electron_masses_by_direction_mₑ": {"in the ab plane": 2.4, "along c": 2.6}, "electron_density_of_states_mass_mₑ": 2.2, "effective_density_of_conduction_states_at_300_K_per_cm3": 8.2e+19, "conduction_bottom_at": "zone-boundary point k = (0, 1, 0.5)", "distance_to_the_next_conduction_band_eV": 0.22, "hole_mass_mₑ": 9.5, "hole_masses_by_direction_mₑ": {"in the ab plane": "over 50", "along c": 3.5}, "hole_density_of_states_mass_mₑ": 11, "effective_density_of_valence_states_at_300_K_per_cm3": 8.8e+20, "valence_top_at": "near k = (1, 0, 0.08)", "distance_to_the_next_valence_band_eV": 0.0}, "structure": {"cell": {"a": 18.023, "c": 6.561}, "sites": [["N", "9b", 0.0087, 0.158, -0.0009], ["H", "9b", -0.005, 0.0695, 0.7726], ["H", "9b", 0.017, 0.7533, 0.6503], ["H", "9b", 0.0366, 0.1751, 0.6788], ["H", "9b", 0.0421, 0.266, 0.1823], ["H", "9b", 0.0589, 0.5498, 0.0468], ["H", "9b", 0.0441, 0.4356, 0.5826], ["H", "9b", 0.0469, 0.8973, 0.8285], ["H", "9b", 0.0669, 0.5295, 0.719], ["H", "9b", 0.0667, 0.6928, 0.922], ["H", "9b", 0.1276, 0.3947, 0.3821], ["Cu", "9b", 0.0284, 0.0934, 0.2496], ["C", "9b", 0.0106, 0.5277, 0.165], ["C", "9b", 0.0166, 0.5842, 0.3171], ["C", "9b", 0.0372, 0.1369, 0.808], ["C", "9b", 0.0627, 0.2506, 0.0398], ["C", "9b", 0.1103, 0.7322, 0.8029], ["C", "9b", 0.1665, 0.3897, 0.5016], ["C", "9b", 0.1982, 0.4506, 0.657], ["C", "9b", 0.1951, 0.7499, 0.8094], ["S", "9b", 0.1487, 0.1046, 0.3504]], "relaxed_in": "r²SCAN+rVV10", "starting_structure": "a measured one from the Crystallography Open Database"}, "ground_state": {"method": "r²SCAN+rVV10", "program": "dft", "energy_above_hull_meV_per_atom": 170, "magnetic_order": "none"}, "notes_on_the_results": {"notes": ["Holes, whose edge lies at a point near k = (1, 0, 0.08): 70 mₑ in the ab plane and 3.47 along c, with a harmonic mean of 9.47. Their density-of-states mass, with all bands and valleys, is 10.7 mₑ. At the edge's own wavevector, the next band lies 0.05 eV lower. Among the states within 0.1 eV of the edge, that vertical distance falls to zero.", "The remaining notes are on the crystal's structure and ground state.", "Its volume ends 6% smaller than in the measured structure from which it began. The calculation leaves out thermal and zero-point expansion."], "on_the_method": {"known_error": "We have no test on crystals of molecules or on bands as narrow as its holes', whose masses depend strongly on the functional, and whose real carriers often hop as small polarons."}}, "run_times": {"this_property": ["r²SCAN+rVV10 single point with band energies, 6 runs (63 atoms, 16 k-points): from 14 s (bands at 1 k-point) to 4.9 min (bands at 320 k-points) on 16 vCPUs (Intel Xeon), summing to 10 min.", "BoltzTraP2, band interpolation and Boltzmann transport (63 atoms, 7 bands, 241 irreducible k-points): 3 s on 4 vCPUs (AMD EPYC).", "Together these used 2.8 vCPU-hours."]}}